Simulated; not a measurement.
{"formula": "NbSe2Cl2", "space_group": "P-1", "property": "point defect", "of": {"defect": "Nb vacancy"}, "method": {"name": "r²SCAN+rVV10 supercell at one k-point, searched from several starting structures in PBEsol, corrected for its size, and set against HSE06's band edges", "program": "VASP 6.6.1, with our DFT code for the band edges and the permittivity, and pydefect 0.10.1 for the correction", "known_error": "This sort of defect wasn't checked systematically, but donors' levels deeper than 0.1 eV were 0.4 eV from measured ones on average, and anion vacancies' 0.6 eV; formation energies were 0.5 eV off for Schottky and Frenkel pairs, nearly all in halides, and a like calculation of neutral oxygen vacancies was 0.8 eV off."}, "notes": ["Charges from +3 to −3 were calculated, in a supercell of 50 atoms whose images lie 10.3 Å apart. There, at one mean-value k-point, away from Γ, VASP relaxed 13 defect structures with PBEsol, and then, with r²SCAN+rVV10, the best at each charge that the defect held. A relaxation stops, often at its first step in the second functional, once it is predicted to gain under 4 meV more in the first or 8 meV in the second, and that gain is counted. One that runs out of steps may have up to 50 meV left. The size correction (after Kumagai and Oba) uses a static permittivity of 4.8 to 8.5 by axis.", "Two or more of the vacancy's holes can bond the anions around it in many ways, and the search began from few of those. In our tests on cations' vacancies a wider one lowered some states by over 1 eV, and changed the stable charges of 25 of 38, mostly by adding a positive one low in the gap. So at the charges that hold that many holes the energy may be too high, and a stable charge or a level may be missing or wrong.", "Cl₂ is taken as no richer than at 1000 K and 1 bar, and all else is at 0 K.", "The remaining notes are on the crystal's structure and ground state.", "The gap in r²SCAN+rVV10 is typically 20 to 30% too narrow, by our tests."], "caution": "Some of these results are doubtful; see the notes after them.", "values": {"host_band_gap_eV": 1.88, "stable_charges": [0, -1, -2], "further_charges_may_be_stable": true, "transition_levels": [{"charges": "0/-1", "above_valence_band_eV": null, "below_conduction_band_eV": null}, {"charges": "-1/-2", "above_valence_band_eV": 1.59, "below_conduction_band_eV": 0.28}], "formation_energy_with_fermi_level_at_valence_band_top_eV": {"0": null, "-1": 2.42, "-2": 4.01, "-3": 6.06}, "formation_energy_with_fermi_level_in_mid_gap_eV": 1.48, "growth_for_these_energies": {"favours_the_defect": "most", "chemical_potentials_from_elements_at_0_K_eV": {"Nb": -3.4}, "in_equilibrium_with": ["elemental Se", "solid NbCl₅ from the Materials Project"]}, "opposite_growth": {"chemical_potentials_from_elements_at_0_K_eV": {"Nb": -2.6}, "in_equilibrium_with": ["solid NbSe₂ from the Materials Project", "solid Nb₃SeCl₇ (structure by analogy)"], "adds_to_formation_energy_eV": 0.8}, "unpaired_electrons": {"-1": 0, "-2": 1}, "capture_of_a_carrier": {"charge_before": -2, "captures": "hole", "zero_phonon_line_eV": 1.59, "relaxation_energy_eV": 0.47, "mean_phonon_energy_meV": 12, "huang_rhys_factor": 38.2, "classical_barrier_to_nonradiative_capture_eV": 0.68, "emission_peak_if_radiative_eV": 1.13, "emission_width_at_300_K_eV": 0.37}}, "structure": {"cell": {"a": 6.346, "b": 6.54, "c": 7.294, "alpha": 66.94, "beta": 68.6, "gamma": 60.99}, "sites": [["Nb", "2i", 0.128, 0.2427, -0.0001], ["Se", "2i", 0.0837, 0.6048, 0.6672], ["Se", "2i", 0.2684, 0.4539, 0.1455], ["Cl", "2i", 0.1594, 0.9871, 0.7836], ["Cl", "2i", 0.4229, 0.8534, 0.2175]], "relaxed_in": "r²SCAN+rVV10", "starting_structure": "a measured one from the Crystallography Open Database"}, "ground_state": {"method": "r²SCAN+rVV10", "program": "our DFT code", "energy_above_hull_meV_per_atom": 0, "magnetic_order": "none"}, "notes_on_the_results": {"notes": ["Aligned by the mean electrostatic potential, HSE06's valence-band top lies 0.35 eV below r²SCAN+rVV10's, and its conduction-band bottom 0.36 eV above r²SCAN+rVV10's, whose gap is 1.16 eV with the supercell's settings. Unless it is said below, a deep level stays put while those edges move, so its depth changes by that edge's shift.", "The level (0/−1) isn't settled: at a charge of 0, no state was found that holds its hole, but with a calculated band mass of 2.5 free-electron masses that would be bound too tightly for a hydrogen-like model. It isn't known whether the defect can turn positive.", "At a charge of −1, its 4 nearest Cl (at first 2.61 Å away) move by 0.1 to 0.5 Å outwards, its 4 nearest Se (at first 2.62 Å away) move by up to 0.1 Å outwards and 0.8 Å inwards, and its nearest Nb (at first 2.94 Å away) moves about 0.15 Å outwards, and two Se have formed a bond of 2.59 Å. At a charge of −2, with one unpaired electron and 89% of the atoms' spin on three Se and one Nb, its 4 nearest Cl (at first 2.61 Å away) move by 0.1 to 0.4 Å outwards, its 4 nearest Se (at first 2.62 Å away) move by up to 0.4 Å outwards and 0.8 Å inwards, and its nearest Nb (at first 2.94 Å away) moves about 0.1 Å outwards.", "At a charge of −3 it or the atoms near it can rearrange, but the best such structure that was found misses being stable by 0.18 eV where it comes nearest: its 4 nearest Cl (at first 2.61 Å away) move about 0.25 Å outwards, its 4 nearest Se (at first 2.62 Å away) move by up to 0.4 Å outwards and 0.5 Å inwards, and its nearest Nb (at first 2.94 Å away) moves about 0.05 Å inwards.", "At a charge of −2 the defect can capture a hole from the valence-band top, which frees 1.59 eV. The atoms then move, by 5.5 amu^½ Å in mass-weighted distance, and give 0.47 eV to phonons, so the emission peaks at 1.13 eV. Of that relaxation, 0.09 eV is the correction for the cell's size, mostly for the ions' polarisation beyond it. The motion and its forces are only those within the cell. By the forces that set off that motion, the phonons' mean energy is 12 meV, and so the Huang–Rhys factor is 38. That makes the band 0.18 eV wide at half its height in the cold, and 0.37 eV at 300 K. The two states' parabolas cross 0.68 eV up, which is the classical barrier to capture without light. Any error in HSE06's gap passes into these energies. Stiff modes rule the phonons' mean energy, so the Huang–Rhys factor is a lower bound. In our tests in GaN, this method's emission peaks were 0.15 to 0.9 eV too low.", "That near the conduction-band bottom, and at so high a charge, (−1/−2) may not lie in the gap at all, given the error of the correction for the cell's size.", "These further numbers aren't settled. With a calculated band mass of 2.5 free-electron masses, a hydrogen-like model would bind the hole at a charge of 0 by roughly 0.73 eV, though it doesn't hold for so tight an orbit.", "These numbers aren't settled, and are only for information. With the Fermi level at the valence-band top, the formation energy came out at 2.17 eV or less at a charge of 0. A bound isn't a run's energy, but that of the next charge with a weakly bound carrier added.", "The size correction reaches 2.7 eV, so the energy at a charge of −3 is less sure. The level (−1/−2) lies inside r²SCAN's own conduction band, and would leave the gap if it moved with that edge to HSE06's. By this method, the last electron at a charge of −2 is bound hardly more deeply, if at all, than one that traps itself in the perfect crystal, which gains perhaps 0.27 eV with its self-interaction avoided. So it may belong or pass to the host, and that charge may not be stable."]}, "run_times": {"this_property": ["Our DFT code, r²SCAN single point, 2 runs (10 atoms): 7 s (48 k-points) and 22 s (180 k-points) on 4 vCPUs.", "Our DFT code, r²SCAN single point with band energies, 4 runs (10 atoms): from 10 s (100 k-points, bands at 4 k-points) to 38 s (48 k-points, bands at 190 k-points) on 4 vCPUs (Intel Xeon), summing to 90 s.", "Our DFT code, HSE06 single point with band energies (10 atoms, 72 k-points, bands at 3 k-points): 4.8 min on 16 vCPUs (Intel Xeon Platinum 8259CL).", "Our DFT code, r²SCAN DFPT Γ-point phonons, permittivity and Born charges with their ground state (10 atoms, 100 k-points, further k-points of its own for the field's response): 57 s on 16 vCPUs (AMD EPYC).", "pydefect, finite-size charge corrections, 16 runs: 2 to 3 s each on 4 vCPUs, summing to 36 s.", "Its runs, timed or not, include those on the perfect crystal, and any on an element, but not those behind its hull of competing phases."]}}